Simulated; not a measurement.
{"formula": "CeCu3Mn4O12", "space_group": "Im-3", "property": "Bader charges", "method": {"name": "r²SCAN+U (U = 1 eV on Ce and 1.7 eV on Mn), with Bader's analysis of the density", "program": "our DFT code", "known_error": "In our tests on over 100 crystals, our DFT code's and VASP's mean charges of an element differed by 0.01 e in the median, and by about 0.3 e at most, in perchlorates, where our DFT code's match a calculation with all the electrons."}, "notes": ["A Bader charge is not an oxidation state: in a salt it's usually smaller, and in an alloy it also counts how the atoms share the space.", "Our own script averages the atoms' charges, and gives any maximum of the density on a bond between two like atoms of a non-metal or metalloid to those atoms.", "Electrons between the atoms, as in an electride, count as an atom's unless the density has a maximum there.", "The remaining notes are on the crystal's structure and ground state.", "r²SCAN+U can choose the wrong magnetic order, or give one to a crystal that really has none."], "caution": "The crystal's structure or ground state is in some doubt; see the notes after the results.", "values": {"mean_charges_e": {"Ce": 2.37, "Cu": 1.19, "Mn": 1.92, "O": -1.14}, "mean_basin_volumes_Å3": {"Ce": 14.1, "Cu": 9.7, "Mn": 6.9, "O": 10.5}}, "structure": {"cell": {"a": 7.323}, "sites": [["Ce", "2a", 0, 0, 0], ["Cu", "6b", 0, 0.5, 0.5], ["Mn", "8c", 0.25, 0.25, 0.25], ["O", "24g", 0, 0.1758, 0.2978]], "relaxed_in": "r²SCAN+U (U = 1 eV on Ce and 1.7 eV on Mn)", "starting_structure": "a calculated one from the Materials Project"}, "ground_state": {"method": "r²SCAN+U", "program": "our DFT code", "energy_above_hull_meV_per_atom": 0, "magnetic_order": "ferrimagnetic"}, "notes_on_the_results": {"notes": ["The remaining notes are on the crystal's structure and ground state.", "The Mn ions lie on a symmetry axis and, by a rough count from the net moment, may have their d level partly filled, and no run started from a Jahn–Teller distortion that alternates from ion to ion. So r²SCAN+U could have missed a gap that needs such a distortion, or an order of the orbitals or charges.", "The crystal comes out as a metal with its U, which suits insulators: a U favours moments, and an order of charges or orbitals that would open a gap can be missed."]}, "run_times": {"this_property": ["Our DFT code, r²SCAN+U single point with Bader charges (20 atoms, 8×8×8 k-mesh, spin-polarised): 40 s on 16 vCPUs (AMD EPYC)."]}}